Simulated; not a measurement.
{"material": "amorphous SiO₂/largely crystalline HfO₂ with an oxide layer of Li, at 3.6×10¹⁴ cations/cm²", "family": "thinner and thicker dipole layers between amorphous silica and largely crystalline hafnia", "design": {"dopant": "Li", "codopant": null, "share": 50, "cations": 4}, "added_cations_1e14_per_cm2": {"Li": 3.63}, "method": "Learned potentials made this structure. NEP89 quenched the two films, and PET-MAD relaxed them, and then, with every mass set to 25 u, melted the middle of the stack at 5000 K, held it at 3200 K for 4.5 ps, cooled it to 1400 K in 9 ps and then to 100 K, and relaxed it. r²SCAN at 500 eV (PAW, Γ point, dipole correction) then relaxed it for up to 12 steps, towards 0.12 eV/Å. Atoms tagged 0 stayed where the potentials put them, and those tagged 2 moved as one body. The undoped stacks' and crystalline oxides' values were calculated beforehand in the DFT code, with the same PAW files. A threshold shift is the vacuum step of a blank, which is the same stack with a layer of HfO₂, less this stack's. The blank's layer has as many cations as this one. What HSE06 adds to the blank is taken from a blank with eight. No cell was tested for whether bonds still join the silica to the hafnia.", "check_against_measurements": "At this dose the method failed its check. With La, Al and Y, mean shifts from the blank were 0.165 V off, where predicting no shift gives 0.166, though the three came out in the measured order. From the stack with no layer, which wasn't the check's zero, they were 0.05 V off. The measured values were interpolated or scaled from other doses, and the other elements and quantities are unchecked at this one. No measured shift was compared for Li.", "limits": "There is no silicon channel, gate metal or fixed charge, and the layer was put at the interface by hand. The potentials have no explicit long-range electrostatics. PET-MAD's energies favour large dipoles more than r²SCAN's do, so it probably exaggerates differences between layers. The slab's free faces can set its gap. The melt's height is fixed by an assumed volume for each oxide, which the added thickness mostly repeats.", "note": "This is one small glass. Its step scatters from glass to glass by 0.6 to 1.2 V, depending on the layer, so only the mean of many is a prediction. A state's shares are as the DFT code divides it among the atoms, and another division would give other shares.", "zero_of_the_shifts": "The blank only adds HfO₂ to HfO₂, which should shift nothing, yet its vacuum step lies 0.21 ± 0.05 V from that of the stack with no layer, for an unknown cause. So the zero of these shifts is unsure by about that much, and those from the blank were mostly more negative than the measured ones.", "threshold_shift_of_all_cells_V": {"mean": -0.721, "standard_error": 0.085, "cells": 127, "mean_from_the_stack_with_no_layer": -0.509}, "r2SCAN": {"vacuum_step_hafnia_less_silica_eV": -0.125, "slab_gap_eV": 4.215, "highest_filled_state_shares": {"O": 0.95, "Si": 0.0, "Hf": 0.05, "Li": 0.0}, "lowest_empty_state_shares": {"O": 0.58, "Si": 0.14, "Hf": 0.25, "Li": 0.03}, "threshold_shift_V": -1.338, "largest_force_left_eV_per_angstrom": 0.188, "dopants": {"Li": {"effective_coordination_number": 2.84, "oxygen_bond_angstrom": 1.919, "share_of_its_oxygens_on_Si": 0.58, "share_of_its_oxygens_on_Hf": 0.67}}, "Si_O_Si_bridges": 44, "oxygens_on_one_Si": 8, "O_O_bonds": 0}, "structure_from_the_learned_potentials": {"cell_angstrom": [10.5, 10.5, 27.0], "elements": "O Si O Si O O Si Si O Si O Si O O O O Si O O O O Si Si O O O Si O O O O O Si O O O O Si O O O O Si O O Si Si Si O O O Si O O Si O O O O O O Si Si O O O O O Si Si Si Si O O O O O Hf O Hf O Hf O O O O Hf O O O Hf O O O Hf Hf O O O O O Hf O O O Hf O O O O O Hf Hf Hf Hf Hf Hf O O Hf O O O O Hf Hf O Hf O O Hf O Hf O O O O Hf Hf Hf O O O O Li Li O Li O Li", "tags": "110001111000001110101000011001101010100010010100000011001001111111111100121211121111221212211211111221221222122112122122212212122222111122121211111111", "positions_angstrom": [[9.614, 0.538, 15.476], [7.025, 1.216, 10.865], [5.775, 4.204, 5.628], [0.482, 7.724, 6.272], [7.397, 4.171, 7.638], [2.889, 3.943, 10.185], [4.793, 0.955, 13.281], [7.269, 7.559, 14.073], [8.468, 1.387, 11.716], [7.151, 4.893, 6.192], [1.87, 5.605, 8.507], [2.647, 4.184, 8.518], [4.549, 8.046, 6.53], [10.038, 4.964, 7.503], [6.9, 2.432, 9.734], [5.922, 5.857, 10.898], [5.781, 7.128, 9.942], [0.224, 9.252, 5.727], [7.288, 7.81, 9.953], [6.677, 8.81, 7.642], [5.919, 1.269, 12.056], [1.114, 0.074, 6.18], [10.056, 5.0, 5.872], [2.691, 8.866, 8.433], [0.391, 0.531, 7.548], [1.29, 5.333, 11.788], [2.652, 4.414, 11.782], [0.072, 7.45, 7.847], [1.223, 1.496, 5.399], [10.101, 5.678, 9.932], [0.623, 0.716, 12.157], [8.544, 4.627, 5.368], [3.481, 9.35, 9.806], [0.797, 4.043, 5.392], [3.333, 0.664, 12.59], [3.434, 2.932, 5.683], [7.038, 10.368, 9.922], [5.918, 7.465, 7.161], [4.088, 4.281, 7.782], [10.306, 6.548, 5.39], [5.86, 7.048, 13.285], [8.363, 1.619, 7.733], [0.286, 5.98, 8.528], [0.005, 3.148, 11.142], [2.669, 10.062, 6.233], [8.148, 4.804, 13.399], [9.507, 0.617, 8.356], [7.537, 9.067, 8.988], [5.611, 6.534, 8.453], [2.092, 7.518, 6.22], [8.942, 9.605, 8.46], [4.738, 3.371, 6.586], [8.788, 3.733, 14.373], [10.048, 1.079, 9.766], [7.131, 2.637, 8.123], [1.788, 3.089, 7.645], [8.969, 4.942, 12.025], [5.706, 2.26, 7.356], [6.842, 6.506, 6.224], [6.537, 4.532, 13.088], [4.212, 0.201, 9.523], [10.049, 1.601, 11.261], [5.547, 5.642, 12.434], [4.563, 8.135, 10.266], [3.944, 5.3, 12.439], [5.422, 10.191, 14.069], [7.159, 4.985, 16.133], [2.305, 9.391, 10.961], [2.038, 10.234, 12.31], [10.353, 4.77, 11.255], [1.808, 2.898, 6.008], [3.081, 8.616, 6.868], [5.469, 0.074, 17.99], [1.95, 8.982, 21.628], [9.007, 0.03, 17.914], [5.45, 8.979, 21.624], [5.407, 7.841, 17.618], [8.812, 9.271, 16.005], [6.869, 7.79, 15.652], [3.701, 2.582, 21.19], [0.618, 3.102, 16.075], [3.827, 1.396, 17.574], [8.87, 2.579, 17.312], [2.329, 3.336, 12.937], [3.703, 4.052, 19.8], [7.203, 4.05, 19.809], [5.308, 4.171, 16.273], [1.959, 6.538, 21.573], [0.232, 8.669, 15.984], [0.2, 4.054, 19.812], [7.2, 2.577, 21.195], [7.092, 10.495, 16.029], [3.379, 3.053, 16.54], [8.95, 6.538, 21.58], [3.612, 6.718, 17.392], [0.11, 1.352, 17.01], [3.997, 5.539, 15.713], [4.472, 2.232, 14.272], [1.954, 5.628, 18.0], [1.954, 3.73, 21.62], [7.205, 1.325, 19.609], [2.414, 2.653, 14.818], [3.709, 6.58, 19.614], [0.193, 1.328, 19.614], [0.051, 5.85, 15.946], [5.453, 5.169, 20.097], [0.198, 9.3, 19.815], [7.204, 6.578, 19.618], [8.926, 5.362, 17.996], [3.699, 9.3, 19.808], [8.949, 3.729, 21.628], [9.389, 4.291, 16.229], [0.335, 6.991, 17.48], [3.702, 7.831, 21.201], [2.14, 9.364, 15.663], [0.2, 7.833, 21.208], [8.951, 5.17, 20.104], [3.775, 0.063, 16.134], [5.452, 1.286, 21.56], [7.201, 7.83, 21.204], [3.7, 1.325, 19.609], [1.882, 0.553, 17.844], [7.203, 9.297, 19.81], [5.452, 6.536, 21.574], [5.364, 9.335, 16.174], [0.199, 2.582, 21.198], [5.346, 5.278, 17.955], [5.452, 10.414, 20.091], [0.203, 6.58, 19.623], [8.949, 8.981, 21.632], [1.949, 10.417, 20.097], [5.448, 3.728, 21.621], [7.178, 6.58, 17.486], [1.711, 9.336, 13.613], [8.144, 8.914, 13.908], [8.792, 7.836, 17.469], [1.949, 1.29, 21.565], [8.949, 10.417, 20.098], [7.338, 1.299, 17.555], [1.954, 5.17, 20.098], [1.603, 0.917, 15.191], [8.947, 1.287, 21.571], [2.118, 8.11, 17.421], [3.763, 8.128, 15.5], [3.898, 6.759, 14.289], [0.182, 0.265, 14.014], [8.274, 6.318, 13.976], [7.278, 0.101, 13.913], [5.727, 2.506, 17.327], [5.105, 0.57, 8.111]]}, "structure_after_r2SCAN": {"cell_angstrom": [10.5, 10.5, 27.0], "elements": "O Si O Si O O Si Si O Si O Si O O O O Si O O O O Si Si O O O Si O O O O O Si O O O O Si O O O O Si O O Si Si Si O O O Si O O Si O O O O O O Si Si O O O O O Si Si Si Si O O O O O Hf O Hf O Hf O O O O Hf O O O Hf O O O Hf Hf O O O O O Hf O O O Hf O O O O O Hf Hf Hf Hf Hf Hf O O Hf O O O O Hf Hf O Hf O O Hf O Hf O O O O Hf Hf Hf O O O O Li Li O Li O Li", "tags": "110001111000001110101000011001101010100010010100000011001001111111111100121211121111221212211211111221221222122112122122212212122222111122121211111111", "positions_angstrom": [[9.166, 0.246, 15.169], [6.921, 1.2, 10.809], [5.775, 4.204, 5.628], [0.482, 7.724, 6.272], [7.397, 4.171, 7.638], [2.765, 3.9, 10.168], [4.748, 0.931, 13.227], [7.074, 7.404, 13.846], [8.351, 1.284, 11.669], [7.151, 4.893, 6.192], [1.87, 5.605, 8.507], [2.647, 4.184, 8.518], [4.549, 8.046, 6.53], [10.038, 4.964, 7.503], [6.882, 2.452, 9.722], [5.697, 5.829, 10.771], [5.727, 7.174, 9.925], [0.224, 9.252, 5.727], [7.254, 7.83, 9.979], [6.677, 8.81, 7.642], [5.736, 1.224, 11.887], [1.114, 0.074, 6.18], [10.056, 5.0, 5.872], [2.691, 8.866, 8.433], [0.391, 0.531, 7.548], [1.081, 5.266, 11.811], [2.454, 4.361, 11.742], [0.072, 7.45, 7.847], [1.223, 1.496, 5.399], [10.049, 5.683, 9.896], [0.496, 0.687, 12.179], [8.544, 4.627, 5.368], [3.472, 9.448, 9.766], [0.797, 4.043, 5.392], [3.134, 0.758, 12.832], [3.434, 2.932, 5.683], [6.944, 10.403, 9.785], [5.918, 7.465, 7.161], [4.088, 4.281, 7.782], [10.306, 6.548, 5.39], [5.675, 7.018, 13.056], [8.363, 1.619, 7.733], [0.286, 5.98, 8.528], [-0.148, 3.115, 11.167], [2.669, 10.062, 6.233], [7.851, 4.649, 13.141], [9.507, 0.617, 8.356], [7.537, 9.067, 8.988], [5.611, 6.534, 8.453], [2.092, 7.518, 6.22], [8.942, 9.605, 8.46], [4.738, 3.371, 6.586], [8.491, 3.495, 14.012], [10.031, 1.066, 9.77], [7.131, 2.637, 8.123], [1.788, 3.089, 7.645], [8.667, 4.881, 11.767], [5.706, 2.26, 7.356], [6.842, 6.506, 6.224], [6.237, 4.438, 12.867], [4.164, 0.297, 9.408], [9.934, 1.56, 11.27], [5.293, 5.614, 12.292], [4.569, 8.25, 10.22], [3.688, 5.332, 12.339], [5.292, 10.04, 13.821], [6.772, 4.655, 15.772], [2.338, 9.543, 10.951], [1.941, 10.247, 12.343], [10.158, 4.736, 11.206], [1.808, 2.898, 6.008], [3.081, 8.616, 6.868], [5.038, -0.24, 17.684], [1.549, 8.623, 21.314], [8.634, -0.266, 17.627], [5.05, 8.621, 21.31], [5.045, 7.53, 17.306], [8.433, 8.948, 15.893], [6.628, 7.574, 15.42], [3.3, 2.224, 20.876], [0.147, 2.842, 15.795], [3.442, 1.087, 17.263], [8.449, 2.265, 16.975], [2.209, 3.264, 12.88], [3.302, 3.693, 19.485], [6.802, 3.692, 19.494], [4.942, 3.724, 15.698], [1.558, 6.18, 21.258], [-0.129, 8.426, 15.764], [-0.201, 3.696, 19.497], [6.799, 2.219, 20.88], [6.741, 10.195, 15.841], [2.951, 2.704, 16.157], [8.549, 6.179, 21.265], [3.29, 6.32, 17.097], [-0.341, 0.997, 16.707], [3.666, 5.202, 15.371], [4.828, 2.259, 14.178], [1.58, 5.262, 17.673], [1.553, 3.372, 21.306], [6.804, 0.967, 19.294], [1.724, 2.444, 14.661], [3.308, 6.222, 19.3], [-0.208, 0.97, 19.299], [-0.354, 5.543, 15.672], [5.052, 4.811, 19.782], [-0.203, 8.942, 19.5], [6.802, 6.22, 19.303], [8.467, 4.991, 17.698], [3.298, 8.941, 19.493], [8.548, 3.371, 21.314], [8.912, 4.025, 15.945], [-0.012, 6.671, 17.208], [3.301, 7.473, 20.887], [1.802, 9.126, 15.586], [-0.201, 7.475, 20.894], [8.55, 4.812, 19.79], [3.478, -0.148, 15.736], [5.051, 0.928, 21.246], [6.8, 7.472, 20.89], [3.298, 0.967, 19.294], [1.526, 0.101, 17.506], [6.802, 8.939, 19.496], [5.051, 6.177, 21.26], [5.008, 9.034, 15.881], [-0.202, 2.224, 20.884], [4.983, 4.961, 17.629], [5.051, 10.055, 19.777], [-0.198, 6.222, 19.308], [8.548, 8.623, 21.318], [1.548, 10.059, 19.783], [5.047, 3.37, 21.307], [6.741, 6.213, 17.194], [1.529, 9.178, 13.47], [7.968, 8.73, 13.703], [8.442, 7.474, 17.281], [1.548, 0.932, 21.251], [8.548, 10.059, 19.784], [6.897, 1.055, 17.279], [1.553, 4.812, 19.784], [1.132, 0.638, 15.073], [8.546, 0.929, 21.257], [1.772, 7.751, 17.192], [3.39, 7.842, 15.267], [3.216, 6.443, 14.057], [-0.28, -0.411, 13.766], [8.027, 6.12, 13.798], [7.216, -0.027, 13.914], [5.289, 2.226, 17.035], [5.376, 0.479, 8.221]]}, "run_times": ["melt and quench of 2 cells with the learned potential PET-MAD, 64 runs (150 atoms): 2,123 to 4,184 s each on 4 vCPUs (AMD EPYC, Intel Xeon).", "r²SCAN relaxation, 127 runs (150 atoms): 63 to 584 s each on 16 vCPUs (AMD EPYC, Intel Xeon).", "HSE06 single point, 4 runs (150 atoms): 293 to 664 s each on 16 vCPUs (AMD EPYC)."]}